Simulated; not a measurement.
{"formula": "La6Si2SbTe3", "space_group": "C2/m", "property": "orbital make-up of the electronic states", "method": {"name": "r²SCAN+rVV10, with Löwdin's projections of the states", "program": "our DFT code", "known_error": "In our tests on 61 crystals, our DFT code and VASP agreed within 0.05 eV on a centre and 1 point on a share nine times in ten, but another choice of orbitals often changes a share by 10 to 60% of itself, and typically moves a centre by 0.1 eV, or by 0.3 for an early metal's d and 0.7 for a metal's p."}, "notes": ["Our DFT code projects the states on free atoms' orbitals, made orthogonal by Löwdin's method, and our own script averages over energy, so counts and shares are approximate.", "A shell's centre is the mean energy of the middle 80% of its filled states, over all its element's atoms, and its marks are the means around their 10% and 90% points. Its count includes its share of the bonds, so a formally empty shell has one too.", "Densities of states are of both spins, and are converged to about 5%, except beside narrow peaks and in dips. Those at the Fermi level are averaged over about 0.1 eV, so beside a steep edge they take in its tail.", "The rest of the states lies in shells that aren't named, such as most elements' outer s, or in no orbital, as between the atoms. Most metals' empty p shells aren't projected on, so their neighbours' counts and shares take in part of that weight.", "The d shell of La is wide enough to take in part of the neighbours' states, so its weight in the filled states and at the Fermi level can be too high.", "The f shell of La is empty in the free atom, so its count is mixed in from other states, and its weight in the filled states and at the Fermi level depends much on the projection.", "These states are calculated without spin–orbit coupling, which would split Sb 5p and Te 5p."], "structure": {"cell": {"a": 19.836, "b": 4.507, "c": 9.149, "beta": 103.95}, "sites": [["La", "4i", 0.1671, 0, 0.1047], ["La", "4i", 0.1729, 0, 0.5692], ["La", "4i", 0.4909, 0, 0.7496], ["Si", "4i", 0.3329, 0, 0.6661], ["Sb", "2a", 0, 0, 0], ["Te", "2c", 0, 0, 0.5], ["Te", "4i", 0.3364, 0, 0.1665]], "relaxed_in": "r²SCAN+rVV10", "starting_structure": "a calculated one from the Alexandria database"}, "values": {"filled_shells": {"La 5d": {"electrons_per_atom": 2.0, "centre_eV": -2.44, "lower_mark_eV": null, "upper_mark_eV": -0.8}, "La 4f": {"electrons_per_atom": 0.1, "centre_eV": -1.78, "lower_mark_eV": -4.5, "upper_mark_eV": -0.6}, "Si 3p": {"electrons_per_atom": 3.1, "centre_eV": -1.2, "lower_mark_eV": -1.9, "upper_mark_eV": -0.9}, "Sb 5s": {"electrons_per_atom": 1.5, "centre_eV": -9.03, "lower_mark_eV": -9.1, "upper_mark_eV": -8.8}, "Sb 5p": {"electrons_per_atom": 3.7, "centre_eV": -2.14, "lower_mark_eV": -3.2, "upper_mark_eV": -1.6}, "Te 5s": {"electrons_per_atom": 1.6, "centre_eV": -11.66, "lower_mark_eV": -11.9, "upper_mark_eV": -11.5}, "Te 5p": {"electrons_per_atom": 4.5, "centre_eV": -3.4, "lower_mark_eV": -4.1, "upper_mark_eV": -2.4}}, "states_at_the_fermi_level_per_eV_per_atom": 0.24, "mean_states_per_eV_per_atom_in_ranges_from_the_fermi_level": {"−1.5 to 0 eV": 0.64, "−0.3 to 0 eV": 0.19, "0 to 0.3 eV": 0.35, "0 to 1.5 eV": 0.67}, "shares_at_the_fermi_level_percent": {"La 5d": 75, "La 4f": 8, "Si 3p": 6, "Te 5p": 5, "Sb 5p": 2, "the rest": 4}, "states_at_the_fermi_level_per_eV_per_atom_of_its_element": {"La 5d": 0.36, "La 4f": 0.04, "Si 3p": 0.09, "Sb 5s": 0.001, "Sb 5p": 0.059, "Te 5s": 0.001, "Te 5p": 0.045}}, "ground_state": {"method": "r²SCAN+rVV10", "program": "our DFT code", "energy_above_hull_meV_per_atom": 9, "magnetic_order": "none"}, "notes_on_the_results": {"notes": ["Part of La 5d lies far down, among the s bands, which pull its lower mark down to −7.1 eV, so that isn't given as a value.", "Energies are from the Fermi level, and states are counted down to −12 eV, or −17 for La 5d, Si 3p, Sb 5s, Sb 5p, Te 5s and Te 5p. A shell may have gaps between its marks, so its centre is a mean and needn't be a level. Weight in a distant band can pull a mark far out, and the centre too.", "Within 1.5 eV of the Fermi level the density of states, per eV and atom and averaged over about 0.1 eV, is highest (1.79) at −1.10 eV. It stays above half of that from −1.33 to −0.88 eV. Within 1.5 eV of the Fermi level it is lowest (0.062) at −0.55 eV."]}, "run_times": {"this_property": ["Our DFT code, r²SCAN+rVV10 single point with density of states (12 atoms, 256 k-points, 1,800-point k-mesh for the density of states): 2.4 min on 16 vCPUs (AMD EPYC)."]}}